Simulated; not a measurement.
{"formula": "AuScSnSe3", "space_group": "Pnma", "property": "electric field gradients and quadrupole couplings", "method": {"name": "r²SCAN+rVV10", "program": "dft", "known_error": "These runs use's own PAW data, which differ from the ground state's."}, "notes": ["The gradients are for atoms at rest. Vzz is the tensor's principal value of largest size. A coupling is the size of eQVzz/h, for the isotope's tabulated quadrupole moment Q (Stone, IAEA, INDC(NDS)-0833, 2021). A site's number counts its element's sites in the structure's order.", "Spin–orbit coupling is left out, which can move the gradients at and beside Au and Sn. In our tests it moved some heavy elements' by next to nothing, and Bi's in Bi₂Se₃ by over half."], "caution": "The crystal's structure or ground state is in some doubt; see the notes after the results.", "values": {"sites": {"Au": {"Vzz_1e21_V_per_m2": -33.5, "asymmetry": 0.15, "Vzz_axis": "towards a neighbouring Se", "isotope": "197Au", "quadrupole_coupling_size_MHz": 444, "highest_NQR_line_MHz": 223}, "Sc": {"Vzz_1e21_V_per_m2": -2.88, "asymmetry": 0.55, "isotope": "45Sc", "quadrupole_coupling_size_MHz": 15.3, "highest_NQR_line_MHz": 3.18}, "Sn": {"Vzz_1e21_V_per_m2": 14.1, "asymmetry": 0.76}, "Se1": {"Vzz_1e21_V_per_m2": -16.9, "asymmetry": 0.51}, "Se2": {"Vzz_1e21_V_per_m2": -16.2, "asymmetry": 0.36}, "Se3": {"Vzz_1e21_V_per_m2": 17.9, "asymmetry": 0.04}}}, "structure": {"cell": {"a": 12.078, "b": 3.897, "c": 12.547}, "sites": [["Au", "4c", 0.1982, 0.25, 0.1025], ["Sc", "4c", 0.4773, 0.25, 0.8498], ["Sn", "4c", 0.3307, 0.25, 0.4309], ["Se", "4c", 0.0177, 0.25, 0.1964], ["Se", "4c", 0.2578, 0.25, 0.8023], ["Se", "4c", 0.3982, 0.25, 0.0552]], "relaxed_in": "r²SCAN+rVV10", "starting_structure": "a calculated one from the Open Quantum Materials Database"}, "ground_state": {"method": "r²SCAN+rVV10", "program": "dft", "energy_above_hull_meV_per_atom": 116, "magnetic_order": "none"}, "notes_on_the_results": {"notes": ["Among the atoms of Au, Vzz lies along 2 different directions.", "By Löwdin's projections in the DFT code, Au's d orbitals hold 9.67 electrons, and dxy + dx²−y² − (dxz + dyz)/2 − dz² is +0.13, with z along the axis of Vzz. These counts move charge from anions to cations, so they compare only between sites with like neighbours, and to about 0.03 electron. A positive imbalance makes Vzz more positive, but uneven p orbitals, which aren't counted, often outweigh it.", "The gradient at Au is less sure than the known error says. Those of linear gold(I) were 11 to 38% too small, and those of square-planar gold(III) up to 1.9 mm/s off, most of all where the measured one is near zero.", "The remaining notes are on the crystal's structure and ground state.", "At its size, the gap in r²SCAN+rVV10 is typically 20 to 40% too narrow, by our tests, and can be under half the real one."]}, "run_times": {"this_property": ["r²SCAN+rVV10 single point with electric field gradients (24 atoms, 90 k-points): 2.1 min on 4 vCPUs (Intel Xeon).", "r²SCAN+rVV10 single point (24 atoms, 90 k-points): 21 s on 16 vCPUs (AMD EPYC).", "Together these used 14 vCPU-minutes."]}}